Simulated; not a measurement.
{"material": "Ta on α-Ga₂O₃(11-20)", "family": "contacts to zinc oxide and gallium oxide", "design": {"semiconductor": "alpha-Ga2O3", "face": "(11-20)", "contact": "Ta"}, "name": "Ta on α-Ga₂O₃(11-20)", "semiconductor": "alpha-Ga2O3", "semiconductor_face": "(11-20)", "contact": "Ta", "contact_structure": "bcc", "contact_space_group": "Im-3m", "spin": "none, so any magnetic order is left out", "terminating_element": null, "segregated_element": null, "method": "Periodic cells of alternating semiconductor and contact, each with two interfaces and its own orientation of the contact, which takes the strain. The learned potential PET-MAD chose each cell's endings and arrangement. Our DFT code then relaxed all but the semiconductor's middle in r²SCAN (PAW, 480 eV). A barrier joins r²SCAN's Fermi level to the bulk's HSE06 band edges through the electrostatic potential in that middle, with spin–orbit coupling in the valence edge. It and the interface energy are means of the cell's two interfaces. The interface energy is against the bulk semiconductor and the strained contact, whose strain energy is the learned potential's, at the chemical potentials given, which are in the middle of any range that is left free, and against the pure element for any added atoms. That with no reservoir has each cell at the potentials that favour it least, of those that the two crystals allow. A relaxation has settled once its forces are under 0.12 eV/Å and the next step promises under 0.03 eV, or once they are under 0.35 eV/Å and two steps have gained under 0.03 eV.", "check_against_measurements": {"summary": "This method failed its comparison with measurements on such contacts. Against published electron barriers of 28 contacts on ZnO and β-Ga₂O₃, it was 0.57 eV off (root mean square), and 0.28 eV too low on average. The difference between two contacts was 0.75 eV off, which is worse than the 0.25 eV of predicting none, as it makes barriers vary with the metal far more than measured ones do. Compounds and interface energies are unchecked. That comparison came before the search was made to favour stoichiometric faces, and a rerun of most of its cases was still worse than predicting none. The calculated gaps of ZnO and β-Ga₂O₃ are only 2.50 and 4.19 eV, against a measured 3.35 (as quoted in Allen's thesis, University of Canterbury, 2008) and 4.88 (as quoted by Mock et al., Physical Review B 96, 245205, 2017), so hole barriers are probably too low. So these values are this method's, and aren't known to be a real contact's.", "properties": {}}, "notes": ["every interface is clean and at 0 K; the search lets the outer 3 to 4 Å of each crystal mix, which for a reactive metal can take up most or all of the contact, as that may be only 11 Å thick", "the search is short and can miss the lowest arrangement, and the barriers have no image lowering or band bending", "the k-mesh is shifted to leave out the zone's centre, so states at a band's very edge aren't sampled; a negative barrier means that the Fermi level lies in the band, and its size is rough", "VASP supplied the band edges' small steps from the k-mesh to the true extrema, and the spin–orbit shift", "in choosing the cells, any more or less O than a stoichiometric face has was priced at whichever end of the semiconductor's range of chemical potentials favours it least"], "caution": "Some of these results are doubtful; see the notes after them.", "electron_barrier_eV": 0.47, "hole_barrier_eV": 4.15, "hse06_band_gap_eV": 4.62, "interface_energy_J_per_m2": -4.18, "interface_energy_with_no_reservoir_J_per_m2": -0.61, "values_are": "means over the cells", "cells_without_a_result": 0, "barrier_standard_error_eV": 0.27, "barrier_standard_error_is": "from the 0.27 eV by which such a contact's cells usually scatter", "chemical_potentials_against_the_elements_eV": {"Ga": -2.59, "O": -1.72, "Ta": 0.0}, "cells": [{"contact_face": "(110)", "contact_strains_percent": [6.7, -6.1], "area_angstrom2": 38.7, "formula": "Ga32O58Ta28", "electron_barrier_eV": 0.47, "hole_barrier_eV": 4.15, "interface_energy_J_per_m2": -4.18, "k_mesh": [6, 4, 1], "largest_force_eV_per_angstrom": 0.037, "relaxation_settled": true, "thickest_mixed_layer_angstrom": 1.4, "contact_atoms": 28, "contact_atoms_over_3.6_angstrom_from_the_semiconductors": 9, "structure_from_the_learned_potential": {"lattice_angstrom": [[5.325, 0.0, 0.0], [0.659, 7.264, 0.0], [2.403, 1.434, 34.917]], "species": ["Ta", "Ta", "Ta", "Ta", "Ta", "O", "O", "Ta", "Ta", "Ta", "Ta", "O", "O", "O", "O", "O", "O", "Ga", "Ga", "Ga", "Ga", "O", "O", "O", "O", "O", "O", "Ga", "Ga", "Ga", "Ga", "O", "O", "O", "O", "O", "O", "Ga", "Ga", "Ga", "Ga", "O", "O", "O", "O", "O", "O", "Ga", "Ga", "Ga", "Ga", "O", "O", "O", "O", "O", "O", "Ga", "Ga", "Ga", "Ga", "O", "O", "O", "O", "O", "O", "Ga", "Ga", "Ga", "Ga", "O", "O", "O", "O", "O", "O", "Ga", "Ga", "Ga", "Ga", "O", "O", "O", "O", "O", "O", "Ga", "Ga", "Ga", "Ga", "O", "O", "O", "O", "O", "O", "Ta", "Ta", "Ta", "Ta", "O", "O", "Ta", "Ta", "Ta", "Ta", "Ta", "Ta", "Ta", "Ta", "Ta", "Ta", "Ta", "Ta", "Ta", "Ta", "Ta"], "cartesian_positions_angstrom": [[4.752, 1.314, -13.99], [3.125, 7.281, -13.925], [3.949, 4.357, -13.94], [0.861, 5.873, -13.837], [1.615, 2.939, -13.841], [5.032, 3.067, -12.848], [1.774, 2.791, -11.762], [4.525, 6.398, -11.546], [1.208, 0.762, -11.503], [2.133, 4.825, -11.52], [3.745, 2.329, -11.495], [3.989, 4.354, -10.589], [2.579, 6.527, -10.424], [5.326, 1.828, -10.264], [2.781, 1.768, -9.719], [1.261, 4.364, -9.574], [5.179, 6.578, -9.545], [4.648, 4.687, -8.796], [1.361, 2.613, -8.745], [4.278, 1.057, -8.698], [1.69, 6.188, -8.66], [4.792, 2.929, -8.009], [0.874, 0.726, -8.0], [3.203, 5.447, -7.796], [0.512, 5.429, -7.247], [2.139, 2.93, -7.026], [3.533, 0.706, -7.004], [4.356, 6.203, -6.237], [1.639, 1.056, -6.233], [1.976, 4.669, -6.211], [4.03, 2.589, -6.232], [3.874, 4.352, -5.502], [2.444, 6.54, -5.513], [5.494, 1.819, -5.283], [2.828, 1.818, -4.748], [1.199, 4.34, -4.512], [5.117, 6.553, -4.522], [1.357, 2.582, -3.738], [4.298, 1.05, -3.738], [4.627, 4.682, -3.738], [1.687, 6.214, -3.738], [0.873, 0.713, -2.982], [4.781, 2.919, -2.982], [3.157, 5.448, -2.76], [5.819, 5.448, -2.225], [3.536, 0.713, -2.003], [2.119, 2.919, -2.003], [4.349, 6.214, -1.246], [1.965, 4.682, -1.246], [1.635, 1.05, -1.246], [4.019, 2.582, -1.246], [3.865, 4.345, -0.489], [2.449, 6.551, -0.489], [5.49, 1.816, -0.267], [2.827, 1.816, 0.267], [1.203, 4.345, 0.489], [5.111, 6.551, 0.489], [1.357, 2.582, 1.246], [4.298, 1.05, 1.246], [4.627, 4.682, 1.246], [1.687, 6.214, 1.246], [0.873, 0.713, 2.003], [4.781, 2.919, 2.003], [3.157, 5.448, 2.225], [0.494, 5.448, 2.76], [3.536, 0.713, 2.982], [2.119, 2.919, 2.982], [4.349, 6.214, 3.738], [1.965, 4.682, 3.738], [1.635, 1.05, 3.738], [4.019, 2.582, 3.738], [3.861, 4.342, 4.52], [2.452, 6.556, 4.516], [5.489, 1.81, 4.748], [2.822, 1.813, 5.283], [1.209, 4.353, 5.511], [5.105, 6.544, 5.501], [4.292, 1.046, 6.224], [1.68, 6.223, 6.218], [1.355, 2.576, 6.239], [4.623, 4.69, 6.234], [4.787, 2.924, 7.002], [0.855, 0.701, 7.036], [3.146, 5.461, 7.246], [5.783, 5.447, 7.79], [3.526, 0.72, 8.0], [2.112, 2.908, 8.007], [1.956, 4.702, 8.677], [4.034, 2.563, 8.69], [1.612, 1.013, 8.762], [4.336, 6.228, 8.764], [3.814, 4.302, 9.523], [2.427, 6.515, 9.573], [0.205, 1.882, 9.754], [2.92, 1.788, 10.268], [1.053, 4.356, 10.452], [5.088, 6.598, 10.51], [4.425, 4.555, 11.487], [4.443, 1.337, 11.516], [1.504, 6.064, 11.531], [1.67, 2.782, 11.563], [1.119, 0.801, 11.852], [3.417, 6.048, 12.356], [4.8, 6.566, 13.887], [1.024, 0.839, 13.917], [5.612, 3.654, 13.937], [3.345, 2.252, 13.967], [2.529, 5.058, 14.02], [2.612, 0.013, 16.265], [0.994, 5.855, 16.306], [4.074, 4.378, 16.281], [1.799, 2.921, 16.283], [4.86, 1.467, 16.313], [1.076, 0.725, 18.666], [4.777, 6.549, 18.636], [2.53, 5.095, 18.603], [5.596, 3.665, 18.648], [3.352, 2.19, 18.639]]}, "structure_relaxed_in_r2scan": {"lattice_angstrom": [[5.325, 0.0, 0.0], [0.659, 7.264, 0.0], [2.469, 1.516, 34.871]], "species": ["Ta", "Ta", "Ta", "Ta", "Ta", "O", "O", "Ta", "Ta", "Ta", "Ta", "O", "O", "O", "O", "O", "O", "Ga", "Ga", "Ga", "Ga", "O", "O", "O", "O", "O", "O", "Ga", "Ga", "Ga", "Ga", "O", "O", "O", "O", "O", "O", "Ga", "Ga", "Ga", "Ga", "O", "O", "O", "O", "O", "O", "Ga", "Ga", "Ga", "Ga", "O", "O", "O", "O", "O", "O", "Ga", "Ga", "Ga", "Ga", "O", "O", "O", "O", "O", "O", "Ga", "Ga", "Ga", "Ga", "O", "O", "O", "O", "O", "O", "Ga", "Ga", "Ga", "Ga", "O", "O", "O", "O", "O", "O", "Ga", "Ga", "Ga", "Ga", "O", "O", "O", "O", "O", "O", "Ta", "Ta", "Ta", "Ta", "O", "O", "Ta", "Ta", "Ta", "Ta", "Ta", "Ta", "Ta", "Ta", "Ta", "Ta", "Ta", "Ta", "Ta", "Ta", "Ta"], "cartesian_positions_angstrom": [[4.718, 1.272, -14.021], [3.129, 7.22, -13.858], [4.006, 4.313, -13.921], [0.873, 5.836, -13.874], [1.647, 2.906, -13.803], [5.057, 2.964, -12.836], [1.774, 2.783, -11.716], [4.547, 6.395, -11.551], [1.169, 0.714, -11.46], [2.116, 4.828, -11.526], [3.736, 2.303, -11.501], [3.969, 4.349, -10.567], [2.585, 6.512, -10.382], [5.328, 1.84, -10.203], [2.76, 1.746, -9.697], [1.25, 4.372, -9.541], [5.174, 6.568, -9.498], [4.635, 4.685, -8.802], [1.341, 2.605, -8.751], [4.261, 1.055, -8.698], [1.674, 6.181, -8.65], [4.782, 2.939, -7.974], [0.867, 0.714, -7.96], [3.195, 5.445, -7.752], [0.509, 5.431, -7.203], [2.125, 2.919, -7.0], [3.535, 0.712, -6.973], [4.354, 6.2, -6.237], [1.636, 1.054, -6.235], [1.974, 4.667, -6.217], [4.028, 2.589, -6.235], [3.866, 4.344, -5.47], [2.451, 6.545, -5.477], [5.492, 1.82, -5.252], [2.828, 1.822, -4.718], [1.203, 4.344, -4.49], [5.113, 6.549, -4.497], [1.357, 2.582, -3.738], [4.298, 1.05, -3.738], [4.627, 4.682, -3.738], [1.687, 6.214, -3.738], [0.873, 0.713, -2.982], [4.781, 2.919, -2.982], [3.157, 5.448, -2.76], [5.819, 5.448, -2.225], [3.536, 0.713, -2.003], [2.119, 2.919, -2.003], [4.349, 6.214, -1.246], [1.965, 4.682, -1.246], [1.635, 1.05, -1.246], [4.019, 2.582, -1.246], [3.865, 4.345, -0.489], [2.449, 6.551, -0.489], [5.49, 1.816, -0.267], [2.827, 1.816, 0.267], [1.203, 4.345, 0.489], [5.111, 6.551, 0.489], [1.357, 2.582, 1.246], [4.298, 1.05, 1.246], [4.627, 4.682, 1.246], [1.687, 6.214, 1.246], [0.873, 0.713, 2.003], [4.781, 2.919, 2.003], [3.157, 5.448, 2.225], [0.494, 5.448, 2.76], [3.536, 0.713, 2.982], [2.119, 2.919, 2.982], [4.349, 6.214, 3.738], [1.965, 4.682, 3.738], [1.635, 1.05, 3.738], [4.019, 2.582, 3.738], [3.863, 4.345, 4.496], [2.447, 6.551, 4.492], [5.488, 1.812, 4.72], [2.822, 1.811, 5.252], [1.203, 4.345, 5.479], [5.112, 6.553, 5.468], [4.29, 1.045, 6.227], [1.677, 6.224, 6.219], [1.358, 2.574, 6.242], [4.623, 4.688, 6.232], [4.779, 2.918, 6.973], [0.862, 0.709, 7.011], [3.144, 5.461, 7.202], [5.785, 5.446, 7.742], [3.534, 0.711, 7.968], [2.111, 2.915, 7.973], [1.959, 4.707, 8.673], [4.044, 2.559, 8.695], [1.613, 1.02, 8.772], [4.33, 6.22, 8.752], [3.812, 4.312, 9.472], [2.422, 6.507, 9.533], [0.216, 1.909, 9.752], [2.926, 1.759, 10.21], [1.05, 4.37, 10.402], [5.087, 6.595, 10.47], [4.385, 4.572, 11.49], [4.442, 1.253, 11.502], [1.494, 6.045, 11.554], [1.744, 2.821, 11.518], [1.145, 0.816, 11.774], [3.437, 6.102, 12.35], [4.9, 6.572, 13.872], [1.113, 0.879, 13.851], [5.672, 3.682, 13.854], [3.423, 2.258, 13.966], [2.613, 5.045, 14.018], [2.712, 0.063, 16.174], [1.102, 5.91, 16.29], [4.175, 4.415, 16.261], [1.889, 2.962, 16.221], [4.938, 1.512, 16.299], [1.15, 0.788, 18.621], [4.872, 6.577, 18.591], [2.624, 5.132, 18.587], [5.694, 3.715, 18.591], [3.445, 2.242, 18.636]]}}], "notes_on_the_results": {"notes": ["in cell 1 one or more of the contact's atoms have at least four O neighbours, as in their oxide, which the mixed layer's thickness can miss; the barrier is that of this reacted interface", "in cell 1 the two interfaces together hold much more O than the semiconductor's formula gives, as the search could add and remove atoms; a real contact with less O to draw on could have another barrier", "a negative interface energy may mean that the two crystals gain by reacting, or may come from where a free chemical potential was put in its range. The barrier is that of the arrangements found, and another search could give a different one", "the search could add or remove atoms at the chemical potentials given, as if from a reservoir, and the interface energy includes what that gained; had the two crystals been their only source, with pure elements left over, the same cells would give −0.61 J/m², or less if those elements reacted in turn"]}, "run_times": ["structure search with the learned potential PET-MAD, 2 runs (113 to 118 atoms): 486 to 506 s each on 16 vCPUs (AMD EPYC).", "r²SCAN relaxation in our DFT code (118 atoms): 289 s on 16 vCPUs (Intel Xeon).", "r²SCAN single point in our DFT code (118 atoms): 834 s on 16 vCPUs (Intel Xeon)."]}